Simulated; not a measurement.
{"formula": "RbPb2LaCl8", "space_group": "Pmmm", "property": "refractive index and optical absorption", "method": {"name": "r²SCAN+rVV10 by independent particles, moved to HSE06's gap, without excitons, local fields, phonons or spin–orbit coupling", "program": "dft", "known_error": "In our tests on 54 crystals with direct gaps over 1.2 eV, it missed the refractive index measured below the gap by 3% on average, while Abbe numbers were about a quarter too high, and absorption near the edge was often only half the measured."}, "notes": ["If p, d or f levels of Pb form a band edge, spin–orbit coupling mixes them, which can brighten a weak or forbidden transition, though not one that parity forbids, and can shrink the spread between polarisations. r²SCAN+rVV10 misplaces the f levels of La, so the transitions from or to them are unreliable.", "The onsets share the error of HSE06's gap. In our tests on ten halides of Tl or Pb, HSE06 without spin–orbit coupling missed the measured gap by 0.3 eV on average, either way.", "If this is a halide perovskite, its gap with the coupling is far too narrow: in our tests by 0.5 eV with germanium, and in static cubic cells by 1.1 to 2.1 with tin and 1.5 with lead.", "Coordinates of k are in the reciprocal axes of the conventional cell.", "The remaining notes are on the crystal's structure and ground state.", "Without spin–orbit coupling, the gap in r²SCAN+rVV10 of a halide of Tl or Pb is typically about 10% too narrow.", "With spin–orbit coupling a gap in r²SCAN+rVV10 is usually too narrow, so it needn't be nearer the real one than the gap without."], "caution": "Some of these results are doubtful; see the notes after them.", "structure": {"cell": {"a": 5, "b": 7.106, "c": 9.829}, "sites": [["Rb", "1a", 0, 0, 0], ["Pb", "2t", 0.5, 0.5, 0.2367], ["La", "1c", 0, 0, 0.5], ["Cl", "2o", 0.5, 0.2697, 0], ["Cl", "2p", 0.5, 0.2296, 0.5], ["Cl", "4u", 0, 0.256, 0.2717]], "relaxed_in": "r²SCAN+rVV10", "starting_structure": "a calculated one from the Alexandria database"}, "values": {"refractive_index_at_long_wavelengths": 1.93, "electronic_permittivity": 3.73, "refractive_index_at_589_nm": 1.99, "refractive_index_at_589_nm_by_polarisation": {"along a": 1.98, "along b": 1.99, "along c": 1.99}, "birefringence_at_long_wavelengths": 0.012, "birefringence_at_589_nm": 0.013, "abbe_number": 25, "onset_of_direct_absorption_at_1_per_μm_eV": 4.81, "onset_above_band_gap_eV": 0.44, "onset_of_direct_absorption_at_10_per_μm_eV": 5.09, "direct_absorption_at_589_nm_per_μm": 0, "efficiency_of_an_ideal_solar_cell_0.5_μm_thick_by_direct_absorption_percent": 0.0}, "ground_state": {"method": "r²SCAN+rVV10", "program": "dft", "energy_above_hull_meV_per_atom": 57, "magnetic_order": "none"}, "notes_on_the_results": {"notes": ["Every transition is moved up by 0.61 eV, which makes the least direct gap 4.37 eV, as in HSE06. That is also its band gap.", "The transition across r²SCAN+rVV10's least direct gap, at the zone-boundary point k = (0, 0.5, 0), is forbidden or nearly so: its Kane energy 2|p|²/m is under 0.01 eV. The first transition at that point whose mean Kane energy is 1 eV or more lies 0.41 eV higher.", "Direct absorption that is under 1 per μm, but can still matter in a thick piece, begins at the least direct gap of 4.37 eV.", "Some polarisation reaches 1 per μm at 4.77 eV, and at 4.90 eV all of them do, a spread of 0.13 eV. By axis, it is first reached at 4.77 eV along a, 4.85 eV along b and 4.90 eV along c.", "Up to 11 eV, the mean ε₂, smoothed by 0.1 eV, has a peak of 6.5 at 6.4 eV.", "Spin–orbit coupling, which is left out, narrows the least direct gap by 0.47 eV, and may move the onsets by as much.", "The remaining notes are on the crystal's structure and ground state.", "The crystal's relaxation moved far from the starting structure.", "The crystal's relaxation began in space group P2/m with 12 atoms in the primitive cell, and ended within 0.03 Å of the higher symmetry of space group Pmmm."]}, "run_times": {"this_property": ["HSE06 single point with band energies (12 atoms, 16 k-points, bands at 4 k-points): 20 s on 16 vCPUs (Intel Xeon).", "r²SCAN+rVV10 single point with independent-particle optics (12 atoms, 48 k-points, 24-point k-mesh for the optics, 126 bands, k·p interpolation between the k-points): 81 s on 4 vCPUs (Intel Xeon).", "r²SCAN+rVV10 single point with independent-particle optics (12 atoms, 48 k-points, 1 k-point for the optics, 43 empty bands): 38 s on 4 vCPUs (Intel Xeon).", "Together these used 13 vCPU-minutes."]}}